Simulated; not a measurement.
{"formula": "TiS3", "space_group": "P2_1/m", "property": "the optical frequencies, with the atoms that move in each", "method": {"name": "lattice dynamics at Γ, starting from the crystal as relaxed in r²SCAN0", "program": "our DFT code", "run_in": "r²SCAN0", "as_run": ["Our DFT code calculated the vibrations at Γ by perturbation theory in r²SCAN0, for the relaxed crystal. The force constants come from a coarser k-mesh than usual, and are corrected by the change that r²SCAN shows between the two."], "in_general": "The harmonic frequencies at the zone centre of the primitive cell are calculated in the ground state's own method and magnetic order, for a metal or an insulator. They leave out the longitudinal shift, anharmonicity and the rest of the zone, so they can't show that a crystal is stable. Against 15 or more crystals' measurements, r²SCAN's and HSE06's highest frequency was typically 2 or 3% off, more if soft. Our DFT code gives the force constants, or VASP the forces on displaced atoms, from which our own scripts take them. The scripts impose the crystal's symmetry and the acoustic sum rule, and find the modes."}, "notes": ["Our DFT code calculated the vibrations at Γ by perturbation theory in r²SCAN0, for the relaxed crystal. The force constants come from a coarser k-mesh than usual, and are corrected by the change that r²SCAN shows between the two."], "values": {"lowest_optical_vibration_at_Γ_in_cm⁻¹": 85, "highest_vibration_at_Γ_without_the_longitudinal_shift_in_cm⁻¹": 608}, "structure": {"cell": {"a": 5.018, "b": 3.397, "c": 9.026, "beta": 97.53}, "sites": [["Ti", "2e", 0.2153, 0.25, 0.3522], ["S", "2e", 0.0251, 0.25, 0.8136], ["S", "2e", 0.6235, 0.25, 0.8141], ["S", "2e", 0.7386, 0.25, 0.452]], "relaxed_in": "r²SCAN0", "starting_structure": "a measured one from the Crystallography Open Database"}, "notes_on_the_results": {"notes": ["Optical vibrations at Γ in cm⁻¹, each with the element that has the largest share of its kinetic energy: 85 (79% S), 98 (100% S), 104 (100% S), 109 (94% S), 119 (71% S), 121 (69% S), 176 (73% S), 203 (96% S), 224 (96% S), 244 (100% S), 277 (71% Ti), 295 (63% Ti), 302 (93% S), 314 (87% S), 317 (59% S), 321 (84% S), 334 (56% Ti), 393 (55% Ti), 426 (52% Ti), 603 (98% S), 608 (98% S). In a polar crystal these are the transverse frequencies.", "Each element's frequency in cm⁻¹, if one of its atoms moved in every primitive cell, all in step, with the other atoms held, as a root mean square over sites and directions: Ti 278 and S 291. That leaves out the forces between an atom and its own copies, the nearest 3.4 Å away, so an atom that moved alone could be far faster. The root mean square of all the frequencies at Γ, with the three acoustic ones as zero, is 288 cm⁻¹."]}, "run_times": {"this_calculation": ["Our DFT code, r²SCAN0 DFPT Γ-point phonons with their ground state (8 atoms, 40 k-points): 7.5 min on 16 vCPUs (AMD EPYC).", "Our DFT code, r²SCAN DFPT Γ-point phonons with their ground state, 2 runs (8 atoms): 32 s (40 k-points) and 3.5 min (252 k-points) on 16 vCPUs.", "Together these used 3.1 vCPU-hours."]}}